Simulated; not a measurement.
{"material": "amorphous Ti₇₂Nb₂₈ oxide", "nominal_atomic_percent": {"Nb": 8.92, "O": 68.15, "Ti": 22.93}, "how_its_cells_were_made": "The learned potential PET-MAD-S 1.6 cooled 6 melts of about 100 atoms (starting temperature 3400 to 3700 K) at 74 to 82 K/ps, with its pressure corrected to DFT's, to 45% of their starting temperature, and then to 300 K in a few ps. VASP, in r²SCAN+rVV10 without spin, then relaxed each glass's atoms and volume at 0 K. Springs kept the hot anions from pairing. So fast a quench leaves more disorder than a real glass has, and the composition may really crystallise or unmix.", "cell": "Number 6 of 6. One cell's values scatter about the glass's.", "atoms_in_the_cell": {"Nb": 10, "O": 71, "Ti": 23}, "structure": {"method": "A learned potential's quench, last relaxed in r²SCAN+rVV10 by our DFT code.", "cubic_cell_side_angstrom": 10.869, "positions_angstrom": {"Nb": [[10.74, 3.06, 3.26], [0.48, 8.17, 8.64], [5.18, 1.8, 7.85], [2.96, 9.49, 2.43], [8.08, 1.17, 6.05], [7.15, 7.12, 9.93], [8.32, 0.31, 2.35], [2.12, 8.37, 5.69], [3.46, 6.14, 9.24], [4.22, 6.27, 3.7]], "O": [[8.51, 7.66, 5.17], [4.55, 5.24, 2.1], [7.81, 10.6, 7.2], [3.38, 2.62, 1.18], [7.72, 4.33, 4.63], [1.8, 5.95, 1.61], [1.03, 2.09, 7.64], [8.68, 6.6, 2.99], [4.23, 3.34, 6.61], [9.68, 5.84, 6.67], [8.59, 7.2, 0.36], [7.69, 9.22, 10.23], [9.5, 10.8, 0.93], [1.28, 6.62, 9.82], [5.47, 6.03, 9.66], [0.13, 6.5, 4.34], [10.08, 1.32, 2.94], [8.12, 5.96, 8.61], [9.31, 4.04, 2.49], [3.05, 0.25, 10.0], [4.19, 5.96, 7.51], [8.86, 2.7, 6.98], [1.3, 2.98, 10.32], [2.92, 6.81, 5.06], [0.6, 8.87, 4.53], [6.41, 1.19, 9.24], [10.35, 3.93, 5.0], [5.26, 9.62, 9.9], [6.89, 6.16, 6.31], [7.91, 2.2, 1.72], [5.12, 4.94, 5.0], [10.41, 8.08, 1.96], [9.96, 0.82, 5.74], [1.45, 9.64, 8.45], [0.92, 1.95, 4.63], [1.52, 10.63, 5.75], [9.48, 9.93, 3.67], [5.59, 2.85, 3.43], [6.01, 7.57, 0.65], [3.64, 1.45, 4.62], [2.0, 8.66, 1.02], [1.57, 4.1, 6.24], [1.18, 7.19, 6.97], [3.37, 8.0, 9.3], [5.18, 10.59, 7.72], [3.35, 9.46, 4.4], [6.46, 3.76, 7.94], [7.75, 1.18, 4.15], [1.56, 10.74, 2.86], [9.69, 8.33, 7.81], [6.76, 0.37, 0.92], [3.56, 7.68, 2.7], [5.76, 3.26, 0.28], [3.89, 2.8, 9.1], [10.62, 8.56, 10.38], [6.93, 4.96, 2.24], [3.34, 9.2, 6.88], [7.44, 5.25, 10.84], [6.93, 8.12, 8.16], [2.15, 4.75, 8.64], [7.68, 9.31, 2.0], [5.9, 7.09, 3.86], [3.05, 4.32, 3.67], [10.37, 5.38, 0.42], [1.15, 3.49, 2.09], [10.26, 4.3, 8.66], [8.34, 2.89, 9.85], [4.54, 10.08, 1.7], [6.22, 1.76, 6.28], [3.61, 5.05, 10.84], [3.38, 1.16, 7.31]], "Ti": [[0.87, 7.24, 0.83], [6.71, 9.95, 8.62], [2.81, 4.33, 1.73], [7.03, 2.04, 0.01], [8.73, 5.54, 1.37], [7.4, 6.15, 4.35], [0.32, 5.55, 5.79], [8.41, 7.14, 7.04], [2.85, 2.04, 10.46], [6.05, 9.43, 0.8], [9.24, 9.0, 0.66], [3.24, 0.11, 5.73], [8.38, 3.96, 8.45], [7.29, 3.4, 3.13], [2.48, 3.22, 7.55], [0.27, 0.01, 4.18], [0.02, 2.47, 6.2], [4.24, 3.19, 4.55], [5.61, 5.05, 0.54], [3.59, 9.83, 8.82], [9.86, 7.98, 3.8], [5.54, 4.97, 6.82], [0.56, 4.63, 9.9]]}}, "density": {"method": "The volume that VASP's r²SCAN+rVV10 gave after the learned potential's quench.", "known_error": "It was 4% from the measured density (root mean square) in 45 oxide glasses and dense films.", "g_per_cm3": 4.09}, "thermal_conductivity": {"method": "Calculated by the harmonic theory of Allen and Feldman, in r²SCAN+rVV10 without spin, by our plane-wave PAW DFT code. That relaxed the cell's atoms again at its volume, to 0.003 eV/Å, and found its force constants by perturbation theory, at 500 eV and Γ. They were interpolated to 4×4×4 wavevectors, with the long-ranged forces of the Born charges. A mode's diffusivity sums its couplings to the others by the heat flux, and we gave that sum's delta function a Gaussian's standard deviation of 1.2 meV, which is four spacings of the lower half of the modes. The modes have Bose–Einstein statistics, and the structure is frozen at every temperature. Anharmonicity, the long free paths of sound waves, any electrons' heat and a film's interfaces are left out.", "known_error": "It usually reads low, and it failed its check on films. For about 55 bulk oxide glasses at room temperature, it gave a median 0.8 of the measured value, and 0.65 to 1.1 for eight in ten. About a quarter of those were measured as diffusivities, which we multiplied by our own heat capacities. For 19 oxide and nitride films the median was 0.8 too, but that range was 0.5 to 1.6, and it predicted the changes between one laboratory's films no better than assuming none. In–Zn and In–Ga–Zn oxides read 0.45 to 0.75, and no oxide of Hf or Zr could be checked. Other temperatures are nearly unchecked, and the cold values can be much lower still, as Si₃N₄'s was at 100 K.", "at_300_k_w_per_m_k": 1.04, "along_x_y_and_z_at_300_k_w_per_m_k": [1.08, 1.04, 1.01], "by_temperature_w_per_m_k": {"100 K": 0.474, "150 K": 0.689, "200 K": 0.847, "250 K": 0.96, "300 K": 1.04, "400 K": 1.15, "500 K": 1.21, "600 K": 1.24}}, "dielectric_response": {"method": "Perturbation theory in r²SCAN+rVV10 by our DFT code, on a shifted 2×2×2 mesh, with the ions' part from the harmonic modes at Γ. One soft mode can dominate that part in a cell.", "known_error": "These weren't themselves checked against measurements. In 356 oxide cells both constants were a median 2% above those of a method in VASP, whose static constant erred by about 25% against measured oxides. That one was 1.6 to 1.8 times too high for five of nine films with much La or Zr, and only 0.4 to 0.6 of the four highest measured constants, those of Nb₂O₅, SrTa₂O₆, LaLuO₃ and a bismuth borate.", "electronic_dielectric_constant": 5.34, "static_dielectric_constant": 27.8, "mean_born_charges_e": {"Nb": 6.34, "O": -2.63, "Ti": 5.37}}, "run_times": ["r²SCAN+rVV10 relaxation, perturbation theory with a field and Allen–Feldman sums in our DFT code (104 atoms): 576 s on 16 vCPUs (AMD EPYC)."]}